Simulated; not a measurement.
{"formula": "Cs2SrVI6", "space_group": "Fm-3m", "property": "relaxed structure and formation energy", "method": {"name": "r²SCAN+U+rVV10 (U = 1 eV on V)", "program": "our DFT code", "known_error": "On oxides and halides with a U in our tests, it missed measured formation enthalpies by 0.03 eV per atom and volumes by 2% on average. Its competing phases and elements may have used any of our builds. Put on one zero, their energies agreed within 0.13 meV per atom in nine of ten, but about one magnetic run in fifty ended in another state."}, "notes": ["A learned potential took the relaxation's first steps, and DFT finished it. No distortion of lower symmetry was looked for, except any that an order of spins or orbitals brings, so the crystal may be unstable against one.", "The values with spin–orbit coupling rest on a further run, with no atom moved and the spins started along c. All the others leave it out. In our tests on six compounds, our DFT code and VASP differed by 0.01 eV per atom on average in the coupling's effect on the formation energy.", "The hull is built from a list of measured and predicted phases of these elements, in the same method. Most of those were relaxed by a learned potential and then loosely by DFT, which in a few left the potential's cell as it was.", "The energies of the metals with a U, and of O₂, F₂ and Cl₂, each have a shift that is fitted to measured formation enthalpies.", "The formation energy is relative to bcc Cs, fcc Sr (ferromagnetic in r²SCAN+rVV10, unlike the real metal; the moments lower that metal by about 8 meV per Sr atom), V's fitted energy and solid I₂.", "Our list of phases has no other structure of this formula, so none was compared.", "Its gap is called direct or indirect in the zone of the magnetic cell, which is twice as large as the crystal's primitive cell and folds its bands.", "In our tests on five chlorides and bromides, the gap in r²SCAN with a U was up to 1.5 eV too narrow.", "r²SCAN+U+rVV10 can choose the wrong magnetic order, or give one to a crystal that really has none."], "structure": {"cell": {"a": 12.048}, "sites": [["Cs", "8c", 0.25, 0.25, 0.25], ["Sr", "4a", 0, 0, 0], ["V", "4b", 0.5, 0.5, 0.5], ["I", "24e", 0.2635, 0, 0]], "relaxed_in": "r²SCAN+U+rVV10 (U = 1 eV on V)", "before_relaxation": {"source": "a calculated one from the Alexandria database", "space_group": "Fm-3m", "cell": {"a": 12.196}, "sites": [["Cs", "8c", 0.25, 0.25, 0.25], ["Sr", "4a", 0, 0, 0], ["V", "4b", 0.5, 0.5, 0.5], ["I", "24e", 0.2655, 0, 0]]}}, "values": {"formation_energy_eV_per_atom": -1.508, "energy_above_hull_meV_per_atom": 53, "band_gap_eV": 2.75, "gap_is_direct": true, "least_direct_gap_eV": 2.75, "density_g_per_cm3": 4.43, "volume_Å3_per_atom": 43.72, "magnetic_order": "antiferromagnetic", "kind_of_order_is_decided_in_this_method": true, "net_moment_μB_per_formula_unit": 0.0, "formation_energy_with_spin_orbit_eV_per_atom": -1.492, "band_gap_with_spin_orbit_eV": 2.73, "dimensions_of_bonding": 3, "is_polar": false, "nearest_neighbours_Å": {"V–I": 2.85, "Sr–I": 3.17, "Cs–I": 4.26}, "neighbours": {"Cs": "12 I at 4.26 Å [CsI₁₂ cuboctahedron]", "Sr": "6 I at 3.17 Å [SrI₆ octahedron]", "V": "6 I at 2.85 Å [VI₆ octahedron]", "I": "1 V at 2.85 Å, 1 Sr at 3.17 Å and 4 Cs at 4.26 Å"}, "lowest_mixture_of_other_formulas": [{"formula": "CsVI3", "space_group": "P6_3/mmc", "share_of_atoms": 0.5, "formation_energy_eV_per_atom": -1.212, "structure_is_from": "the Materials Project"}, {"formula": "CsSr2I5", "space_group": "P2_1/c", "share_of_atoms": 0.4, "formation_energy_eV_per_atom": -1.937, "structure_is_from": "the Materials Project"}, {"formula": "CsI", "space_group": "Pm-3m", "share_of_atoms": 0.1, "formation_energy_eV_per_atom": -1.802, "structure_is_from": "the Materials Project"}], "energy_above_that_mixture_meV_per_atom": 53}, "notes_on_the_results": {"notes": ["Through its 6 I, Sr shares corners with 6 V. Through its 6 I, V shares corners with 6 Sr. That count leaves out Cs.", "The spins lie 8.5 Å or more apart and hardly couple, so they would be paramagnetic at all but the lowest temperatures.", "Occupations of the d shells' natural orbitals, out of 1 for each spin, with U = 1 eV on V: V, majority 0.99 × 3, 0.18 × 2 and minority 0.13 × 2, 0.03 × 3."]}, "run_times": {"relaxation_and_ground_state": ["The learned potential PET-OMat, first guess at the structure, which DFT may not use (10 atoms): 13 s on 4 vCPUs (AMD EPYC).", "Our DFT code, r²SCAN+U+rVV10 single point, 5 runs (spin-polarised): from 16 s (10 atoms, 32 k-points, light settings) to 31 s (20 atoms, 16 k-points, light settings) on 4 vCPUs (Intel Xeon), summing to 1.9 min.", "Our DFT code, r²SCAN+U+rVV10 relaxation (10 atoms, 3×3×3 k-mesh, spin-polarised, 5 steps): 27 s on 4 vCPUs (Intel Xeon).", "Our DFT code, r²SCAN+U+rVV10 relaxation, 3 runs (spin-polarised, 2 steps): from 10 s (10 atoms, 5×5×5 k-mesh) to 29 s (20 atoms, 54 k-points) on 16 vCPUs (Intel Xeon), summing to 50 s.", "Our DFT code, r²SCAN+U+rVV10 single point (10 atoms, 3×3×3 k-mesh, light settings): 37 s on 4 vCPUs (Intel Xeon).", "Our DFT code, r²SCAN+U+rVV10 single point with band energies, 3 runs (20 atoms, spin-polarised): from 27 s (54 k-points, bands at 8 k-points) to 46 s (54 k-points, bands at 15 k-points) on 16 vCPUs (Intel Xeon), summing to 1.7 min.", "Our DFT code, r²SCAN+U+rVV10+SOC single point with band energies (20 atoms, 8 k-points, bands at 7 k-points): 47 s on 16 vCPUs (Intel Xeon).", "Together these used 66 vCPU-minutes."]}}